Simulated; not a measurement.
{"material": "amorphous SiO₂/largely crystalline HfO₂ with an oxide layer of 75% Ti and 25% Li", "family": "dipole layers between amorphous silica and largely crystalline hafnia", "design": {"dopant": "Li", "codopant": "Ti", "share": 75}, "added_cations_1e14_per_cm2": {"Li": 1.81, "Ti": 5.44}, "method": "Learned potentials made this structure. NEP89 quenched the two films, and PET-MAD relaxed them, and then, with every mass set to 25 u, melted the middle of the stack at 5000 K, held it at 3200 K for 4.5 ps, cooled it to 1400 K in 9 ps and then to 100 K, and relaxed it. r²SCAN at 500 eV (PAW, Γ point, dipole correction) then relaxed it for up to 12 steps, towards 0.12 eV/Å. Atoms tagged 0 stayed where the potentials put them, and those tagged 2 moved as one body. The undoped stacks' and crystalline oxides' values were calculated beforehand in the DFT code, with the same PAW files. A threshold shift is the vacuum step of a blank, which is the same stack with a layer of HfO₂, less this stack's.", "check_against_measurements": "This method missed its check: for six elements, differences between mean shifts were 0.32 V off, where 0.25 was allowed and predicting no change gives 0.44. That supports a large change's direction, and not its size. The other quantities are unchecked. No measured shift was compared for Li. Measured with Ti alone, in other stacks: about +0.25 V for 1 nm of its oxide (Maeng et al., Applied Physics Letters 96, 082905, 2010).", "limits": "There is no silicon channel, gate metal or fixed charge, and the layer was put at the interface by hand. The potentials have no explicit long-range electrostatics. PET-MAD's energies favour large dipoles more than r²SCAN's do, so it probably exaggerates differences between layers. The slab's free faces can set its gap. The melt's height is fixed by an assumed volume for each oxide, which the added thickness mostly repeats.", "note": "This is one small glass. Its step scatters from glass to glass by 0.6 to 1.2 V, depending on the layer, so only the mean of many is a prediction. A state's shares are as the DFT code divides it among the atoms, and another division would give other shares.", "zero_of_the_shifts": "The blank only adds HfO₂ to HfO₂, which should shift nothing, yet its vacuum step lies 0.26 ± 0.05 V from that of the stack with no layer, for an unknown cause. So the zero of these shifts is unsure by about that much, and those from the blank were mostly more negative than the measured ones.", "threshold_shift_of_all_cells_V": {"mean": -0.454, "standard_error": 0.077, "cells": 128, "mean_from_the_stack_with_no_layer": -0.189}, "r2SCAN": {"vacuum_step_hafnia_less_silica_eV": -0.455, "slab_gap_eV": 3.351, "highest_filled_state_shares": {"O": 0.94, "Si": 0.02, "Hf": 0.02, "Li": 0.01, "Ti": 0.01}, "lowest_empty_state_shares": {"O": 0.53, "Si": 0.46, "Hf": 0.0, "Li": 0.0, "Ti": 0.0}, "threshold_shift_V": -1.189, "largest_force_left_eV_per_angstrom": 0.101, "dopants": {"Li": {"effective_coordination_number": 3.08, "oxygen_bond_angstrom": 2.002, "share_of_its_oxygens_on_Si": 0.43, "share_of_its_oxygens_on_Hf": 0.71}, "Ti": {"effective_coordination_number": 4.39, "oxygen_bond_angstrom": 1.866, "share_of_its_oxygens_on_Si": 0.24, "share_of_its_oxygens_on_Hf": 0.64}}, "Si_O_Si_bridges": 42, "oxygens_on_one_Si": 11, "O_O_bonds": 0}, "structure_from_the_learned_potentials": {"cell_angstrom": [10.5, 10.5, 28.0], "elements": "O Si Si O O Si Si O O Si O O Si O O O O O Si O O O O O O O O O Si O O Si O O O Si Si O O O Si O O O Si O O Si O O Si Si Si O Si O O O O Si O O Si Si Si O Si Si O O O O O O Hf O Hf Hf O O O O Hf Hf O Hf O O O O O O Hf Hf O O Hf Hf O O Hf O O Hf Hf O O O O Hf Hf O O Hf O O Hf O O O O O Hf O O Hf O Hf O Hf O O O O Hf O O O Hf O O O O Hf O Li Ti O Li Ti O O O O O Ti Ti O O O Ti O O O Ti", "tags": "011101000001011010001111010101010000000011110111101000111001010111011001112211222121221112221211221122122221111211211122121212111222221211221121111111111111111111111", "positions_angstrom": [[0.079, 10.281, 7.411], [8.779, 10.002, 13.184], [7.009, 5.855, 10.883], [1.138, 3.582, 9.547], [1.404, 2.57, 7.207], [6.947, 3.421, 8.882], [5.028, 10.358, 6.775], [2.867, 2.865, 5.097], [10.083, 4.404, 7.431], [9.795, 4.608, 5.819], [2.537, 8.238, 8.179], [8.45, 3.086, 9.323], [1.362, 2.436, 5.586], [7.728, 1.876, 11.638], [4.624, 0.509, 10.729], [9.0, 10.304, 5.252], [7.945, 7.096, 10.389], [5.268, 10.115, 8.354], [1.043, 3.939, 8.007], [8.203, 4.44, 5.468], [9.023, 9.088, 9.121], [5.535, 6.408, 11.282], [1.833, 2.178, 11.919], [6.884, 0.131, 19.441], [4.459, 1.349, 6.472], [9.928, 3.059, 11.526], [0.972, 0.906, 5.195], [4.574, 8.386, 9.915], [0.024, 10.211, 5.774], [1.911, 4.804, 11.607], [4.045, 9.175, 6.242], [4.856, 2.144, 10.825], [6.815, 3.069, 7.251], [0.403, 8.743, 5.252], [2.076, 5.134, 7.612], [9.358, 0.05, 8.463], [3.682, 5.298, 7.834], [0.218, 3.483, 5.059], [10.279, 6.094, 5.369], [7.656, 1.917, 5.132], [4.286, 6.919, 10.466], [0.838, 6.94, 12.817], [7.488, 5.312, 12.324], [3.573, 3.029, 10.308], [0.621, 7.326, 5.992], [3.849, 5.759, 9.376], [5.203, 2.547, 12.341], [5.332, 9.807, 9.921], [6.833, 9.543, 10.429], [2.228, 7.192, 5.782], [1.591, 7.299, 14.253], [4.264, 2.882, 5.943], [7.805, 0.562, 5.997], [8.265, 0.832, 7.542], [8.89, 2.203, 10.605], [5.889, 2.451, 9.599], [6.762, 4.93, 9.528], [6.435, 10.212, 5.993], [4.238, 3.925, 7.2], [1.645, 6.376, 11.569], [4.31, 6.599, 7.08], [0.879, 6.839, 10.106], [3.308, 7.849, 6.791], [2.1, 3.363, 10.858], [1.261, 7.433, 8.72], [9.64, 0.947, 9.795], [7.058, 3.302, 5.68], [8.204, 8.689, 10.498], [3.012, 7.167, 11.389], [5.545, 3.432, 5.064], [0.199, 7.421, 7.577], [8.999, 9.028, 11.872], [9.839, 3.706, 19.336], [4.347, 3.87, 19.116], [4.218, 3.692, 21.415], [0.337, 3.694, 22.89], [6.153, 8.937, 18.832], [3.327, 7.868, 17.849], [5.634, 5.446, 20.933], [3.104, 5.441, 21.127], [2.778, 0.19, 22.938], [0.58, 3.372, 14.232], [6.882, 1.941, 22.516], [0.341, 5.517, 18.882], [8.356, 5.442, 21.128], [6.883, 8.94, 22.516], [1.702, 9.259, 17.546], [3.177, 7.143, 13.983], [8.509, 6.459, 14.91], [8.028, 7.19, 22.94], [5.587, 3.694, 22.888], [5.631, 1.944, 20.93], [6.332, 1.953, 18.913], [1.633, 8.939, 22.517], [8.128, 1.677, 17.794], [9.941, 0.651, 13.174], [1.633, 5.44, 22.518], [4.22, 7.192, 21.417], [2.738, 0.622, 15.733], [9.198, 8.56, 17.228], [1.633, 1.941, 22.516], [0.337, 0.194, 22.889], [4.322, 9.616, 18.402], [9.47, 3.692, 21.416], [9.469, 7.193, 21.416], [0.336, 7.196, 22.892], [0.382, 1.945, 20.932], [10.019, 3.178, 16.733], [1.271, 6.173, 15.361], [8.457, 10.433, 16.4], [5.777, 5.526, 18.344], [3.105, 8.94, 21.128], [1.605, 7.169, 18.774], [1.073, 4.303, 15.922], [8.028, 0.19, 22.938], [10.417, 0.555, 16.68], [6.765, 1.86, 13.504], [1.772, 4.501, 17.938], [2.778, 7.188, 22.94], [3.104, 1.943, 21.127], [4.804, 1.731, 17.636], [8.355, 8.942, 21.128], [4.626, 0.106, 16.297], [2.779, 3.691, 22.941], [7.018, 7.172, 18.216], [9.469, 0.192, 21.415], [6.551, 9.786, 16.847], [8.045, 3.323, 16.467], [1.16, 8.778, 14.728], [4.218, 0.192, 21.415], [5.586, 0.196, 22.889], [0.384, 5.446, 20.933], [8.355, 1.943, 21.126], [5.586, 7.195, 22.891], [0.086, 8.761, 18.733], [0.383, 8.945, 20.932], [5.323, 1.154, 14.791], [1.877, 1.928, 18.354], [6.884, 5.44, 22.517], [5.634, 8.945, 20.933], [4.624, 7.2, 19.294], [7.978, 1.551, 15.296], [8.029, 3.69, 22.94], [10.382, 1.934, 18.483], [7.048, 5.303, 16.557], [4.191, 3.32, 14.516], [3.153, 3.08, 17.836], [7.204, 10.42, 13.154], [6.746, 9.031, 14.357], [8.417, 6.744, 16.671], [2.936, 3.456, 16.03], [9.793, 5.68, 17.149], [9.878, 0.116, 19.285], [5.131, 5.086, 14.458], [4.341, 6.168, 16.989], [0.285, 2.255, 12.887], [4.565, 6.729, 15.084], [7.392, 3.706, 14.49], [9.602, 7.137, 19.386], [4.052, 8.578, 16.055], [1.343, 10.114, 15.971], [8.765, 9.375, 14.691], [6.958, 3.792, 18.4], [6.132, 7.335, 14.488], [7.009, 5.531, 14.144]]}, "structure_after_r2SCAN": {"cell_angstrom": [10.5, 10.5, 28.0], "elements": "O Si Si O O Si Si O O Si O O Si O O O O O Si O O O O O O O O O Si O O Si O O O Si Si O O O Si O O O Si O O Si O O Si Si Si O Si O O O O Si O O Si Si Si O Si Si O O O O O O Hf O Hf Hf O O O O Hf Hf O Hf O O O O O O Hf Hf O O Hf Hf O O Hf O O Hf Hf O O O O Hf Hf O O Hf O O Hf O O O O O Hf O O Hf O Hf O Hf O O O O Hf O O O Hf O O O O Hf O Li Ti O Li Ti O O O O O Ti Ti O O O Ti O O O Ti", "tags": "011101000001011010001111010101010000000011110111101000111001010111011001112211222121221112221211221122122221111211211122121212111222221211221121111111111111111111111", "positions_angstrom": [[0.079, 10.281, 7.411], [8.931, 9.691, 13.042], [6.954, 5.734, 10.803], [1.187, 3.531, 9.522], [1.404, 2.57, 7.207], [6.95, 3.334, 8.879], [5.028, 10.358, 6.775], [2.867, 2.865, 5.097], [10.083, 4.404, 7.431], [9.795, 4.608, 5.819], [2.537, 8.238, 8.179], [8.464, 3.093, 9.362], [1.362, 2.436, 5.586], [7.781, 1.675, 11.592], [4.651, 0.365, 10.742], [9.0, 10.304, 5.252], [7.856, 6.976, 10.24], [5.268, 10.115, 8.354], [1.043, 3.939, 8.007], [8.203, 4.44, 5.468], [8.999, 9.057, 9.028], [5.505, 6.296, 11.297], [1.911, 1.915, 11.633], [7.015, -0.475, 19.101], [4.459, 1.349, 6.472], [9.979, 2.931, 11.529], [0.972, 0.906, 5.195], [4.63, 8.276, 9.862], [0.024, 10.211, 5.774], [2.172, 4.626, 11.519], [4.045, 9.175, 6.242], [4.939, 1.986, 10.8], [6.815, 3.069, 7.251], [0.403, 8.743, 5.252], [2.076, 5.134, 7.612], [9.358, 0.05, 8.463], [3.682, 5.298, 7.834], [0.218, 3.483, 5.059], [10.279, 6.094, 5.369], [7.656, 1.917, 5.132], [4.275, 6.857, 10.478], [0.775, 6.468, 12.741], [7.525, 5.074, 12.146], [3.709, 2.896, 10.197], [0.621, 7.326, 5.992], [3.832, 5.713, 9.375], [5.274, 2.352, 12.327], [5.365, 9.705, 9.892], [6.87, 9.453, 10.379], [2.228, 7.192, 5.782], [1.591, 6.73, 14.16], [4.264, 2.882, 5.943], [7.805, 0.562, 5.997], [8.265, 0.832, 7.542], [8.91, 2.142, 10.594], [6.002, 2.252, 9.585], [6.632, 4.831, 9.454], [6.435, 10.212, 5.993], [4.238, 3.925, 7.2], [1.698, 6.153, 11.487], [4.31, 6.599, 7.08], [0.91, 6.615, 10.027], [3.308, 7.849, 6.791], [2.232, 3.209, 10.736], [1.288, 7.355, 8.704], [9.693, 0.928, 9.77], [7.058, 3.302, 5.68], [8.206, 8.548, 10.376], [2.949, 7.149, 11.326], [5.545, 3.432, 5.064], [0.199, 7.421, 7.577], [9.116, 8.767, 11.696], [9.934, 3.074, 19.068], [4.497, 3.236, 18.862], [4.324, 3.047, 21.135], [0.442, 3.05, 22.61], [6.229, 8.347, 18.557], [3.383, 7.263, 17.576], [5.739, 4.802, 20.652], [3.21, 4.797, 20.847], [2.884, -0.454, 22.658], [0.862, 3.048, 13.97], [6.987, 1.296, 22.236], [0.403, 4.877, 18.62], [8.461, 4.798, 20.847], [6.988, 8.296, 22.236], [1.796, 8.681, 17.327], [3.132, 6.362, 13.792], [8.553, 6.132, 14.787], [8.133, 6.546, 22.659], [5.693, 3.05, 22.607], [5.736, 1.3, 20.65], [6.485, 1.388, 18.66], [1.739, 8.295, 22.237], [8.341, 1.175, 17.63], [10.072, 0.351, 13.017], [1.738, 4.796, 22.238], [4.325, 6.548, 21.136], [2.846, 0.102, 15.544], [9.244, 7.998, 17.024], [1.738, 1.296, 22.235], [0.442, -0.45, 22.609], [4.406, 9.005, 18.131], [9.575, 3.047, 21.135], [9.574, 6.549, 21.136], [0.442, 6.552, 22.612], [0.488, 1.301, 20.652], [10.302, 2.505, 16.463], [1.233, 5.732, 15.375], [8.539, 9.943, 16.252], [5.828, 4.941, 18.087], [3.211, 8.296, 20.847], [1.666, 6.538, 18.472], [1.258, 3.76, 15.754], [8.134, -0.454, 22.658], [10.522, -0.042, 16.497], [6.873, 1.501, 13.45], [1.907, 3.88, 17.763], [2.883, 6.544, 22.66], [3.21, 1.299, 20.846], [4.956, 1.11, 17.405], [8.46, 8.298, 20.847], [4.727, -0.455, 16.029], [2.884, 3.046, 22.661], [7.096, 6.571, 18.054], [9.574, -0.452, 21.134], [6.636, 9.179, 16.527], [8.307, 2.913, 16.335], [1.319, 8.276, 14.501], [4.323, -0.452, 21.134], [5.692, -0.449, 22.608], [0.489, 4.802, 20.653], [8.46, 1.298, 20.846], [5.692, 6.55, 22.611], [0.183, 8.145, 18.474], [0.488, 8.3, 20.651], [5.383, 0.7, 14.587], [2.053, 1.285, 18.121], [6.989, 4.796, 22.237], [5.739, 8.3, 20.652], [4.676, 6.574, 19.023], [8.023, 1.118, 15.214], [8.134, 3.046, 22.66], [10.55, 1.304, 18.256], [7.08, 4.82, 16.312], [4.286, 2.826, 14.168], [3.302, 2.446, 17.588], [7.354, 10.084, 13.039], [6.99, 8.5, 14.191], [8.478, 6.196, 16.551], [3.105, 2.911, 15.807], [9.696, 4.849, 16.923], [9.989, -0.513, 19.033], [5.293, 4.562, 14.26], [4.409, 5.6, 16.718], [0.424, 1.945, 12.685], [4.63, 6.199, 14.84], [7.721, 3.312, 14.32], [9.688, 6.493, 19.09], [4.076, 8.006, 15.773], [1.46, 9.575, 15.766], [8.966, 8.997, 14.509], [7.084, 3.25, 18.133], [6.167, 6.875, 14.236], [7.113, 5.1, 14.003]]}, "run_times": ["melt and quench of 2 cells with the learned potential PET-MAD, 64 runs (165 atoms): 2,270 to 5,485 s each on 4 vCPUs (AMD EPYC, Intel Xeon).", "r²SCAN relaxation, 128 runs (165 atoms): 124 to 843 s each on 16 vCPUs (AMD EPYC, Intel Xeon).", "HSE06 single point, 4 runs (165 atoms): 485 to 1,230 s each on 16 vCPUs (AMD EPYC, Intel Xeon)."]}